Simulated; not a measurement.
{"formula": "DyCu3Mn4O12", "space_group": "Im-3", "property": "orbital make-up of the electronic states", "method": {"name": "r²SCAN+U (U = 3 eV on Cu and 1.7 eV on Mn), with Löwdin's projections of the states", "program": "our DFT code", "known_error": "In our tests on eleven compounds of Cr to Ni, VASP's U, which acts on other orbitals than our DFT code's, gave the d states 1 to 9 points more of the valence edge, in one made the lowest empty state another band's, and moved the d states' centre up by up to 0.4 eV and the anion's p down by up to 0.6 in the five where those were compared, while another choice of orbitals often changes a share by 10 to 60% of itself."}, "notes": ["Our DFT code projects the states on free atoms' orbitals, made orthogonal by Löwdin's method, and our own script averages over energy, so counts and shares are approximate.", "A shell's centre is the mean energy of the middle 80% of its filled states, over all its element's atoms, and its marks are the means around their 10% and 90% points. Its count includes its share of the bonds, so a formally empty shell has one too.", "What a shell has below the lowest energy that is counted, as in the 2s bands of N, O and F, is left out, so its count can be short.", "Energies are from the Fermi level, and states are counted down to −12 eV. A shell may have gaps between its marks, so its centre is a mean and needn't be a level. Weight in a distant band can pull a mark far out, and the centre too.", "The U lowers the filled states of the shell that it acts on and raises the empty ones, so these figures depend on its size.", "Densities of states are of both spins, and are converged to about 5%, except beside narrow peaks and in dips. Those at the Fermi level are averaged over about 0.1 eV, so beside a steep edge they take in its tail.", "The rest of the states lies in shells that aren't named, such as most elements' outer s, or in no orbital, as between the atoms. Most metals' empty p shells aren't projected on, so their neighbours' counts and shares take in part of that weight.", "The d shell of Dy is wide enough to take in part of the neighbours' states, so its weight in the filled states and at the Fermi level can be too high.", "The remaining notes are on the crystal's structure and ground state.", "Dy is calculated as trivalent, with its 4f electrons held in the core, so their moment and levels are left out. Its PAW file is pslibrary's, regenerated with an added f projector that was set by agreement with VASP.", "r²SCAN+U can choose the wrong magnetic order, or give one to a crystal that really has none."], "caution": "The crystal's structure or ground state is in some doubt; see the notes after the results.", "values": {"filled_shells": {"Dy 5d": {"electrons_per_atom": 1.1, "centre_eV": -4.4, "lower_mark_eV": -7.2, "upper_mark_eV": -2.1}, "Cu 3d": {"electrons_per_atom": 9.2, "centre_eV": -4.3, "lower_mark_eV": -6.6, "upper_mark_eV": -2.6}, "Mn 3d": {"electrons_per_atom": 4.8, "centre_eV": -5.04, "lower_mark_eV": -7.2, "upper_mark_eV": -2.1}, "O 2p": {"electrons_per_atom": 5.0, "centre_eV": -4.27, "lower_mark_eV": -7.0, "upper_mark_eV": -1.8}}, "states_at_the_fermi_level_per_eV_per_atom": 0.14, "mean_states_per_eV_per_atom_in_ranges_from_the_fermi_level": {"−1.5 to 0 eV": 0.12, "−0.3 to 0 eV": 0.13, "0 to 0.3 eV": 0.19, "0 to 1.5 eV": 0.16}, "shares_at_the_fermi_level_percent": {"Mn 3d": 54, "O 2p": 31, "Cu 3d": 5, "the rest": 10}, "states_at_the_fermi_level_per_eV_per_atom_of_its_element": {"Dy 5d": 0.005, "Cu 3d": 0.05, "Mn 3d": 0.39, "O 2p": 0.075}}, "structure": {"cell": {"a": 7.256}, "sites": [["Dy", "2a", 0, 0, 0], ["Cu", "6b", 0, 0.5, 0.5], ["Mn", "8c", 0.25, 0.25, 0.25], ["O", "24g", 0, 0.178, 0.297]], "relaxed_in": "r²SCAN+U (U = 3 eV on Cu and 1.7 eV on Mn)", "starting_structure": "a calculated one from the Materials Project"}, "ground_state": {"method": "r²SCAN+U", "program": "our DFT code", "energy_above_hull_meV_per_atom": 4, "magnetic_order_without_4f_moments": "ferrimagnetic"}, "notes_on_the_results": {"notes": ["Within 1.5 eV of the Fermi level the density of states, per eV and atom and averaged over about 0.1 eV, is highest (0.48) at the lower end of that range. Unaveraged, it is under 0.002, as in a gap or a very light band, from about −0.98 to −0.63 eV.", "The remaining notes are on the crystal's structure and ground state.", "The electrons with a U may settle in several states, and this is the lowest that a search found in this cell.", "The ground state's Fermi level lies about 0.6 eV above a gap of about 0.4 eV, with 1 electron between them for every 20 atoms.", "The crystal comes out as a metal with its U, which suits insulators: a U favours moments, and an order of charges or orbitals that would open a gap can be missed."]}, "run_times": {"this_property": ["Our DFT code, r²SCAN+U single point with density of states (20 atoms, 7×7×7 k-mesh, 13×13×13 k-mesh for the density of states, spin-polarised): 45 s on 16 vCPUs (AMD EPYC)."]}}